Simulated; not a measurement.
{"formula": "C14H22Cl4N4", "space_group": "P-1", "property": "band gap under pressure", "method": {"name": "r²SCAN+rVV10, from cells of slightly less and more volume with the shape and atoms relaxed, at 0 K", "program": "dft", "known_error": "In our tests of r²SCAN on nine mostly stiff crystals without moments, the gap's dE/d ln V was on average 1.0 eV from the measured one and its dE/dP 7 meV per GPa, though a soft crystal's error per GPa can be many times that."}, "notes": ["Its molecules, chains or layers are only weakly bound to one another, so the modulus, and any slope per GPa, is rough.", "The remaining notes are on the crystal's structure and ground state.", "In a crystal of molecules, the gap in r²SCAN+rVV10 was typically 35 to 45% narrower than by G₀W₀ in our tests."], "caution": "Some of these results are doubtful; see the notes after them.", "values": {"gap_slope_with_pressure_meV_per_GPa": -65.9, "gap_slope_with_log_volume_eV": 0.92, "least_direct_gap_slope_with_log_volume_eV": 0.74, "hydrostatic_bulk_modulus_GPa": 14.0}, "structure": {"cell": {"a": 5.211, "b": 8.979, "c": 10.587, "alpha": 64.58, "beta": 79.96, "gamma": 85.9}, "sites": [["C", "2i", 0.015, 0.2693, 0.2165], ["C", "2i", 0.0251, 0.5259, 0.4205], ["C", "2i", 0.0715, 0.4151, 0.2409], ["C", "2i", 0.0911, 0.991, 0.2409], ["C", "2i", 0.0991, 0.9889, 0.8412], ["C", "2i", 0.1472, 0.1197, 0.2712], ["C", "2i", 0.1704, 0.7167, 0.8665], ["H", "2i", 0.0503, 0.4805, 0.8136], ["H", "2i", 0.1245, 0.3886, 0.6307], ["H", "2i", 0.1695, 0.6794, 0.5622], ["H", "2i", 0.1594, 0.2963, 0.4451], ["H", "2i", 0.1618, 0.0845, 0.8663], ["H", "2i", 0.1983, 0.8766, 0.2795], ["H", "2i", 0.2184, 0.5814, 0.3728], ["H", "2i", 0.2811, 0.6049, 0.9138], ["H", "2i", 0.2759, 0.4531, 0.2046], ["H", "2i", 0.2945, 0.1027, 0.3375], ["H", "2i", 0.3588, 0.822, 0.961], ["N", "2i", 0.0152, 0.3773, 0.3944], ["N", "2i", 0.2218, 0.8441, 0.8923], ["Cl", "2i", 0.4201, 0.2903, 0.8903], ["Cl", "2i", 0.4887, 0.2063, 0.5188]], "relaxed_in": "r²SCAN+rVV10", "starting_structure": "a measured one from the Crystallography Open Database"}, "ground_state": {"method": "r²SCAN+rVV10", "program": "dft", "energy_above_hull_meV_per_atom": 185, "band_gap_eV": 3.08, "magnetic_order": "none"}, "notes_on_the_results": {"notes": ["With 2% less and more volume (steps of 0.02 in ln V), and the shape and atoms relaxed, the pressure changes by +0.31 and −0.26 GPa, which is a bulk modulus of 14.0 GPa. Each 1% of volume changes a by 0.00%, b by 0.28% and c by 0.44%, and the angles too.", "The r²SCAN+rVV10 gap changes by −18 meV when squeezed and by +19 meV when stretched, so dE/d ln V is 0.92 eV and dE/dP is −65.9 meV per GPa.", "The least direct gap changes by −13 meV when squeezed and by +16 meV when stretched, so its dE/d ln V is 0.74 eV and its dE/dP is −52.8 meV per GPa.", "A slope of under 1 eV in the volume is within the method's error, so even its sign is unsure.", "The remaining notes are on the crystal's structure and ground state.", "Its volume ends 5% smaller than in the measured structure from which it began. The calculation leaves out thermal and zero-point expansion."]}, "run_times": {"this_property": ["r²SCAN+rVV10 relaxation in a fixed cell, 11 runs (44 atoms, 96 k-points): from 26 s (1 step) to 86 s (8 steps) on 16 vCPUs (Intel Xeon), summing to 10 min.", "r²SCAN+rVV10 single point with band energies, 3 runs (44 atoms, 24 k-points, bands at 79 k-points): 22 to 29 s each on 16 vCPUs (Intel Xeon), summing to 73 s.", "Together these used 3.1 vCPU-hours."]}}